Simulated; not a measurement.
{"formula": "AlCrO3", "space_group": "R-3", "property": "band gap", "method": {"name": "HSE06, without phonons or spin–orbit coupling", "program": "dft", "known_error": "In our tests on 44 magnetic insulators of 3d metals, HSE06 missed the measured gap, mostly an edge of absorption, by 0.7 eV on average, and was usually too wide."}, "notes": ["Whether the gap is direct is judged in the zone of the magnetic cell, which is twice as large as the crystal's primitive cell and folds its bands.", "Excitations within a partly filled d shell can absorb light far below this gap.", "The remaining notes are on the crystal's structure and ground state.", "r²SCAN+U can choose the wrong magnetic order, or give one to a crystal that really has none."], "values": {"band_gap_eV": 5.3, "gap_type": "indirect", "least_direct_gap_eV": 5.36, "sizes_of_the_largest_moments_within_atomic_spheres_μB": {"Cr": 2.44}}, "structure": {"cell": {"a": 4.856, "c": 13.397}, "sites": [["Cr", "6c", 0, 0, 0.1521], ["Al", "6c", 0, 0, 0.351], ["O", "18f", 0.0102, 0.3104, 0.2533]], "relaxed_in": "r²SCAN+U (U = 1 eV on Cr)", "starting_structure": "a guess, made by putting other elements into a known structure and scaling its cell"}, "ground_state": {"method": "r²SCAN+U", "program": "dft", "energy_above_hull_meV_per_atom": 12, "band_gap_eV": 3.78, "magnetic_order": "antiferromagnetic"}, "run_times": {"this_property": ["HSE06 single point with band energies (20 atoms, 32 k-points, bands at 4 k-points, spin-polarised): 27 s on 16 vCPUs (AMD EPYC)."]}}